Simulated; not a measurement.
{"formula": "Na2HgSnTe4", "space_group": "C2", "property": "Bader charges", "method": {"name": "r²SCAN+rVV10, with Bader's analysis of the density", "program": "our DFT code", "known_error": "In our tests on over 100 crystals, our DFT code's and VASP's mean charges of an element differed by 0.01 e in the median, and by about 0.3 e at most, in perchlorates, where our DFT code's match a calculation with all the electrons."}, "notes": ["A Bader charge is not an oxidation state: in a salt it's usually smaller, and in an alloy it also counts how the atoms share the space.", "Our own script averages the atoms' charges, and gives any maximum of the density on a bond between two like atoms of a non-metal or metalloid to those atoms.", "The values leave out spin–orbit coupling.", "The remaining notes are on the crystal's structure and ground state.", "The crystal's structure is within 0.1 Å of space group I-4.", "The gap in r²SCAN+rVV10 is typically 20 to 30% too narrow, by our tests.", "With spin–orbit coupling a gap in r²SCAN+rVV10 is usually too narrow, so it needn't be nearer the real one than the gap without."], "values": {"mean_charges_e": {"Na": 0.84, "Hg": 0.18, "Sn": 0.85, "Te": -0.68}, "mean_basin_volumes_Å3": {"Na": 11.6, "Hg": 29.8, "Sn": 25.9, "Te": 54.8}}, "structure": {"cell": {"a": 10.285, "b": 11.237, "c": 7.289, "beta": 134.94}, "sites": [["Na", "2a", 0, 0, 0], ["Na", "2b", 0, 0.7493, 0.5], ["Hg", "2a", 0, 0.4979, 0], ["Sn", "2b", 0, 0.2484, 0.5], ["Te", "4c", 0.2162, 0.3757, 0.9555], ["Te", "4c", 0.2406, 0.1207, 0.5247]], "relaxed_in": "r²SCAN+rVV10", "starting_structure": "a calculated one, made by putting other elements into a structure from the Materials Project or the Crystallography Open Database and relaxing it with the learned potential PET-OMat"}, "ground_state": {"method": "r²SCAN+rVV10", "program": "our DFT code", "energy_above_hull_meV_per_atom": 44, "magnetic_order": "none"}, "run_times": {"this_property": ["Our DFT code, r²SCAN+rVV10 single point with Bader charges (8 atoms, 5×5×5 k-mesh): 50 s on 4 vCPUs (Intel Xeon)."]}}